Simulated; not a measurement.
{"formula": "MgTe2O5", "space_group": "Pbcn", "property": "the electronic and static permittivities, Born charges and optical vibrations at Γ", "method": {"name": "the dielectric response, starting from the crystal as relaxed in HSE06+D3", "program": "our DFT code", "run_in": "HSE06+D3", "by_quantity": ["birefringence: HSE06+D3, of the electrons alone, at long wavelengths; in size", "refractive index: HSE06+D3, of the electrons alone, at long wavelengths"], "in_general": "Perturbation theory gives the electronic permittivity and, except in most magnets, the Born charges. Where it can't take the ground state's functional, another stands in. Harmonic vibrations give the ions' part. Against measurements, r²SCAN's electronic permittivity was typically 5% off (HSE06's 2%), at worst 31% high or 66% low, and the top frequency 3%. Across 120 crystals, r²SCAN's static permittivity was typically 4% off below 20, and 21% above. Our DFT code gives the electrons' response and force constants. A repeat uses VASP. Our own scripts take slopes where runs give only forces or Berry phases, impose symmetry and sum rules, find the modes, and apply Gonze and Lee's formulas.", "caveats": ["Our DFT code calculated the response to a field and the vibrations at Γ by perturbation theory in HSE06+D3, for the relaxed crystal. The force constants come from a coarser k-mesh than usual, and are corrected by the change that r²SCAN shows between the two. The field's k-mesh was a little too coarse. So the response is corrected by two thirds of the change that r²SCAN shows from that mesh to a converged one, since HSE06's electronic permittivity changed by about that share in our tests.", "Those differ slightly, which adds to the error of any difference between the runs, and can by itself fail a check."]}, "structure": {"cell": {"a": 7.219, "b": 10.582, "c": 5.877}, "sites": [["Mg", "4c", 0, 0.0573, 0.25], ["Te", "8d", 0.1335, 0.3458, 0.0054], ["O", "4c", 0, 0.4387, 0.25], ["O", "8d", 0.1499, 0.0651, 0.55], ["O", "8d", 0.1905, 0.2061, 0.1847]], "relaxed_in": "HSE06+D3", "starting_structure": "a measured one from the Crystallography Open Database"}, "values": {"electronic_permittivity": 4.02, "static_permittivity": 14.4, "refractive_index": 2.005, "birefringence": 0.131, "lowest_optical_vibration_at_Γ_in_cm⁻¹": 42, "highest_vibration_at_Γ_without_the_longitudinal_shift_in_cm⁻¹": 855, "highest_vibration_at_Γ_with_the_longitudinal_shift_in_cm⁻¹": 855}, "notes_on_the_results": {"notes": ["Our DFT code calculated the response to a field and the vibrations at Γ by perturbation theory in HSE06+D3, for the relaxed crystal. The force constants come from a coarser k-mesh than usual, and are corrected by the change that r²SCAN shows between the two. The field's k-mesh was a little too coarse. So the response is corrected by two thirds of the change that r²SCAN shows from that mesh to a converged one, since HSE06's electronic permittivity changed by about that share in our tests. Uncorrected, its mean is 4.00.", "Electronic permittivity ε∞, with the ions held: 3.83 along a, 3.87 along b and 4.36 along c, with a mean of 4.02. Well below the gap and above the vibrations, the mean gives a refractive index of 2.005, and the birefringence is 0.131.", "Born charges in e, as means over directions: Mg +2.35 (principal values +1.99, +2.48 and +2.58), Te +4.10 (principal values +2.60, +3.70 and +6.00), O1 −2.66 (principal values −4.50, −2.35 and −1.13), O2 −1.78 (principal values −2.67, −1.62 and −1.05), O3 −2.16 (principal values −4.01, −1.36 and −1.12).", "Static permittivity, with the ions free and the cell held: 20.0 along a, 8.34 along b and 14.7 along c, with a mean of 14.4. Of the 10.3 that the ions add to the mean, 2.04 comes from the vibration at 64 cm⁻¹ (kinetic energy 86% Te and 13% O), 1.61 from that at 165 cm⁻¹ (55% O and 43% Te) and 1.50 from that at 99 cm⁻¹ (70% Te and 22% O). The polar vibrations' mean frequency, weighted by what each adds and taken over inverse squares, is 117 cm⁻¹.", "Optical vibrations at Γ, without the longitudinal shift, run from 42 to 855 cm⁻¹, and number 93. The lowest one's kinetic energy is 78% Te and 20% O, and the highest one's 92% O. With the field that a long polar wave brings, the polar vibrations reach 844 cm⁻¹ at most, so the highest frequency is still the 855 of one that isn't polar."]}, "run_times": {"this_calculation": ["Our DFT code, HSE06+D3 DFPT Γ-point phonons with their ground state (32 atoms, 12 k-points): 6.3 min on 32 vCPUs (AMD EPYC).", "Our DFT code, r²SCAN DFPT Γ-point phonons with their ground state, 2 runs (32 atoms): 37 s (12 k-points) and 72 s (36 k-points) on 16 vCPUs (AMD EPYC).", "Our DFT code, HSE06 single point (32 atoms, 12 k-points): 17 s on 16 vCPUs (AMD EPYC).", "Our DFT code, HSE06 DFPT permittivity and Born charges with their ground state (32 atoms, 12 k-points): 10 min on 32 vCPUs (AMD EPYC).", "Our DFT code, r²SCAN DFPT permittivity and Born charges with their ground state (32 atoms, 12 k-points): 1.9 min on 16 vCPUs (Intel Xeon).", "Our DFT code, r²SCAN DFPT permittivity and Born charges with their ground state (32 atoms, 36 k-points, further k-points of its own for the field's response): 37 s on 16 vCPUs (AMD EPYC).", "Together these used 10 vCPU-hours."]}}